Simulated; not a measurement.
{"formula": "ScGa3N4", "space_group": "Cm", "property": "electronic permittivity and Born charges", "method": {"name": "HSE06 perturbation theory, with the ions held, on the structure from r²SCAN", "program": "dft", "known_error": "In our tests of HSE06 on 19 crystals without moments, the electronic permittivity was typically 2% from the measured one, and at worst 35% too low."}, "notes": ["Those differ slightly, which adds to the error of any difference between the runs, and can by itself fail a check.", "The indices and the reflectance, at normal incidence, hold well below the gap and above the vibrations, and the polarisability is by Clausius and Mossotti's relation. A single permittivity is a mean over directions, and the single index and the reflectance follow from the mean electronic permittivity. The principal indices are listed lowest first, and the birefringence is their spread.", "Tensors have x along a and y in the plane of a and b, and a Born tensor is that of the atom at its site's listed position, with a row for each direction of the field. An element's sites are numbered in the structure's order.", "The structure's stability wasn't tested in HSE06.", "The remaining notes are on the crystal's structure and ground state.", "The gap in r²SCAN is typically 20 to 30% too narrow, by our tests."], "caution": "Some of these results are doubtful; see the notes after them.", "structure": {"cell": {"a": 11.922, "b": 3.263, "c": 5.664, "beta": 118.33}, "sites": [["Sc", "2a", 0, 0, 0], ["Ga", "2a", 0.2433, 0, 0.9038], ["Ga", "2a", 0.4974, 0, 0.4916], ["Ga", "2a", 0.7493, 0, 0.4161], ["N", "2a", 0.057, 0, 0.7067], ["N", "2a", 0.3067, 0, 0.3015], ["N", "2a", 0.5645, 0, 0.242], ["N", "2a", 0.8014, 0, 0.8011]], "relaxed_in": "r²SCAN", "starting_structure": "an ordered model of a disordered alloy, made by putting other elements into a structure from the Materials Project or the Crystallography Open Database and relaxing it with the learned potential PET-OMat"}, "values": {"electronic_permittivity": 5.41, "refractive_index": 2.32, "principal_refractive_indices": [2.311, 2.322, 2.341], "birefringence": 0.03, "reflectance_below_the_gap": 0.159, "electronic_polarisability_Å3_per_formula_unit": 13.8, "electronic_permittivity_tensor": [[5.4, 0, 0.07], [0, 5.39, 0], [0.07, 0, 5.42]], "born_charges_e": [{"site": "Sc", "mean": 3.07, "tensor": [[3.02, 0, 0.13], [0, 3.06, 0], [0.1, 0, 3.12]]}, {"site": "Ga1", "mean": 2.73, "tensor": [[2.76, 0, 0.05], [0, 2.71, 0], [0.06, 0, 2.73]]}, {"site": "Ga2", "mean": 2.77, "tensor": [[2.83, 0, 0.04], [0, 2.71, 0], [0.01, 0, 2.76]]}, {"site": "Ga3", "mean": 2.75, "tensor": [[2.82, 0, 0.03], [0, 2.7, 0], [0.06, 0, 2.73]]}, {"site": "N1", "mean": -2.82, "tensor": [[-2.83, 0, 0.05], [0, -2.7, 0], [0.08, 0, -2.94]]}, {"site": "N2", "mean": -2.78, "tensor": [[-2.84, 0, -0.07], [0, -2.69, 0], [-0.11, 0, -2.82]]}, {"site": "N3", "mean": -2.9, "tensor": [[-2.79, 0, -0.07], [0, -3.07, 0], [-0.04, 0, -2.85]]}, {"site": "N4", "mean": -2.81, "tensor": [[-2.97, 0, -0.17], [0, -2.72, 0], [-0.17, 0, -2.74]]}]}, "ground_state": {"method": "r²SCAN", "program": "dft", "energy_above_hull_meV_per_atom": 135, "magnetic_order": "none"}, "notes_on_the_results": {"notes": ["The field's k-mesh was a little too coarse. So HSE06's response is corrected by two thirds of the change that r²SCAN shows from that mesh to a converged one, since HSE06's electronic permittivity changed by about that share in our tests. Uncorrected, the mean electronic permittivity is 5.33."]}, "run_times": {"this_property": ["HSE06 single point (8 atoms, 48 k-points): 13 s on 16 vCPUs (AMD EPYC).", "HSE06 DFPT permittivity and Born charges with their ground state (8 atoms, 48 k-points): 4.8 min on 16 vCPUs (AMD EPYC).", "r²SCAN DFPT permittivity and Born charges with their ground state (8 atoms, 48 k-points): 49 s on 4 vCPUs (AMD EPYC).", "r²SCAN DFPT permittivity and Born charges with their ground state (8 atoms, 160 k-points, further k-points of its own for the field's response): 51 s on 4 vCPUs (Intel Xeon 6975P-C).", "Together these used 87 vCPU-minutes."]}}